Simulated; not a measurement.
{"formula": "Ba3Sr4In4", "space_group": "Immm", "property": "Bader charges", "method": {"name": "r²SCAN, with Bader's analysis of the density", "program": "our DFT code", "known_error": "In our tests on over 100 crystals, our DFT code's and VASP's mean charges of an element differed by 0.01 e in the median, and by about 0.3 e at most, in perchlorates, where our DFT code's match a calculation with all the electrons."}, "notes": ["Sites are numbered by element in the order of the structure's list, and are given only where an element's atoms differ by 0.05 e or more.", "A Bader charge is not an oxidation state: in a salt it's usually smaller, and in an alloy it also counts how the atoms share the space.", "Our own script averages the atoms' charges, and gives any maximum of the density on a bond between two like atoms of a non-metal or metalloid to those atoms.", "Electrons between the atoms, as in an electride, count as an atom's unless the density has a maximum there."], "caution": "The crystal's structure or ground state is in some doubt; see the notes after the results.", "structure": {"cell": {"a": 5.781, "b": 8.656, "c": 18.703}, "sites": [["Ba", "2a", 0, 0, 0], ["Ba", "4j", 0.5, 0, 0.3903], ["Sr", "8l", 0, 0.2826, 0.3255], ["In", "4h", 0, 0.1626, 0.5], ["In", "4i", 0, 0, 0.2001]], "relaxed_in": "r²SCAN", "starting_structure": "a calculated one from the Alexandria database"}, "values": {"mean_charges_e": {"Ba": 1.11, "Sr": 1.18, "In": -2.01}, "charges_of_unlike_sites_e": {"Ba1": 1.25, "Ba2": 1.04, "In1": -1.52, "In2": -2.5}, "mean_basin_volumes_Å3": {"Ba": 36.7, "Sr": 25.9, "In": 63.6}}, "ground_state": {"method": "r²SCAN", "program": "our DFT code", "energy_above_hull_meV_per_atom": 48, "magnetic_order": "ferrimagnetic", "kind_of_order_is_decided_in_this_method": false}, "notes_on_the_results": {"notes": ["The remaining notes are on the crystal's structure and ground state.", "The magnetic order is undecided, since a rougher run with opposed spins, which are slight within the atomic spheres, ended near or below parallel spins and wasn't followed up. DFT often gives a metal weak moments that the real one lacks, so this one's may not be real."]}, "run_times": {"this_property": ["Our DFT code, r²SCAN single point with Bader charges (11 atoms, 192 k-points, spin-polarised): 64 s on 16 vCPUs (Intel Xeon)."]}}